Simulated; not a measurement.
{"formula": "NiSe2Br", "space_group": "C2/m", "property": "relaxed structure and formation energy", "method": {"name": "r²SCAN+rVV10", "program": "dft", "known_error": "On layered crystals in our tests, it missed measured formation enthalpies by 0.08 eV per atom and volumes by 1.9% on average. Its competing phases and elements may have used any of our builds. Put on one zero, their energies agreed within 0.13 meV per atom in nine of ten, but about one magnetic run in fifty ended in another state."}, "notes": ["The hull is built from a list of measured and predicted phases of these elements, in the same method. Most of those were relaxed by a learned potential and then loosely by DFT, which in a few left the potential's cell as it was.", "In our tests the cohesive energies of 22 transition metals missed by 0.4 eV per atom on average, and a compound carries its elements' errors in proportion.", "The states at the Fermi level are averaged over about 0.1 eV.", "A label such as Se1 counts that element's sites, in the structure's order."], "values": {"formation_energy_eV_per_atom": -0.294, "energy_above_hull_meV_per_atom": 97, "cohesive_energy_eV_per_atom": 3.24, "band_gap_eV": 0.0, "states_at_fermi_level_per_eV_per_atom": 0.41, "unenhanced_sommerfeld_coefficient_mJ_per_K2_per_mol_of_atoms": 0.96, "density_g_per_cm3": 5.48, "volume_Å3_per_atom": 22.47, "magnetic_order": "none", "dimensions_of_bonding": 2, "is_polar": false, "nearest_neighbours_Å": {"Ni–Se": 2.32, "Ni–Br": 2.35, "Se–Se": 2.38}, "neighbours": {"Ni": "5 Se (1 at 2.32, 2 at 2.38 and 2 at 2.42 Å) and 1 Br at 2.35 Å [NiSe₅Br octahedron, angles 84 to 98°]", "Se1": "3 Ni (1 at 2.32 and 2 at 2.38 Å)", "Se2": "1 Se at 2.38 Å and 2 Ni at 2.42 Å", "Br": "1 Ni at 2.35 Å"}, "shortest_distances_of_other_pairs_Å": {"Ni–Ni": 3.49}, "lowest_mixture_of_other_formulas": [{"formula": "NiBr2", "space_group": "R-3m", "share_of_atoms": 0.375, "formation_energy_eV_per_atom": -0.695, "structure_is_from": "the Materials Project"}, {"formula": "NiSe2", "space_group": "Pa-3", "share_of_atoms": 0.375, "formation_energy_eV_per_atom": -0.346, "structure_is_from": "the Materials Project"}, {"formula": "Se", "share_of_atoms": 0.25}], "energy_above_that_mixture_meV_per_atom": 97}, "structure": {"cell": {"a": 12.481, "b": 3.518, "c": 9.785, "beta": 123.22}, "sites": [["Ni", "4i", 0.2245, 0, 0.1338], ["Se", "4i", 0.1429, 0, 0.856], ["Se", "4i", 0.4077, 0, 0.8644], ["Br", "4i", 0.3315, 0, 0.4204]], "relaxed_in": "r²SCAN+rVV10", "before_relaxation": {"source": "a calculated one from the Open Quantum Materials Database", "space_group": "P-1", "cell": {"a": 3.617, "b": 6.242, "c": 9.898, "alpha": 93.47, "beta": 99.45, "gamma": 106.8}, "sites": [["Ni", "2i", 0.1021, 0.3121, 0.3813], ["Se", "2i", 0.2664, 0.4229, 0.6187], ["Se", "2i", 0.4669, 0.0396, 0.3818], ["Br", "2i", 0.0402, 0.7551, 0.8625]]}}, "notes_on_the_results": {"notes": ["DFT reaches this structure both by itself and after a learned potential has taken the relaxation's first steps. No distortion of lower symmetry was looked for, except any that an order of spins or orbitals brings, so the crystal may be unstable against one.", "The crystal's relaxation began in space group P-1 with 8 atoms in the primitive cell, and ended within 0.03 Å of the higher symmetry of space group C2/m.", "Through its 5 Se and 1 Br, Ni shares edges with 4 Ni.", "The strongest bonds, judged by their lengths, form layers, and the shortest contact between those is Br–Br at 3.60 Å.", "The formation energy is relative to ferromagnetic fcc Ni, trigonal Se and solid Br₂.", "No other structure of this formula was found to lie lower.", "No lower state came from starting with parallel or opposed spins."]}, "run_times": {"relaxation_and_ground_state": ["The learned potential PET-OMat, first guess at the structure, which DFT may not use (8 atoms): 9 s on 4 vCPUs (AMD EPYC).", "r²SCAN+rVV10 single point, 2 runs (8 atoms, spin-polarised): 24 s (56 k-points) and 34 s (48 k-points) on 4 vCPUs (Intel Xeon).", "r²SCAN+rVV10 single point, 10 runs (light settings): from 10 s to 60 s (both of those: 8 atoms, 192 k-points, spin-polarised) on 16 vCPUs, summing to 3.5 min.", "r²SCAN+rVV10 relaxation, 7 runs (8 atoms): from 18 s (96 k-points, 5 steps) to 44 s (198 k-points, 12 steps) on 16 vCPUs, summing to 3.4 min.", "r²SCAN+rVV10 single point with band energies (8 atoms, 264 k-points, bands at 679 k-points): 30 s on 16 vCPUs (Intel Xeon).", "Together these used 2.1 vCPU-hours."]}}